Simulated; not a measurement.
{"formula": "BaYAuTe3", "space_group": "P2_1/m", "property": "spin–orbit splittings at the band edges", "method": {"name": "r²SCAN with spin–orbit coupling", "program": "dft", "known_error": "In our tests on 11 semiconductors with no atom heavier than tellurium, r²SCAN's split-off energies were typically 5% under the measured ones (in Carrier and Wei, arXiv:cond-mat/0403409), while its gaps are usually too narrow, and its spin splittings have had only one test against measurement (Sakano et al., arXiv:1205.3005)."}, "notes": ["The bands, and so the gap, were made self-consistent with spin–orbit coupling, with no atom moved.", "The crystal has an inversion, which with time reversal keeps every level twofold, so no band's spins are split.", "Coordinates of k are in the reciprocal axes of the conventional cell.", "The remaining notes are on the crystal's structure and ground state.", "Without spin–orbit coupling, a narrow gap in r²SCAN+rVV10 of a compound of Sb, Te, Hg or Tl can be too wide as well as too narrow."], "caution": "Some of these results are doubtful; see the notes after them.", "values": {"r²SCAN_gap_without_the_coupling_eV": 0.58, "r²SCAN_gap_with_the_coupling_eV": 0.48, "valence_top_at": "Γ", "conduction_bottom_at": "zone-boundary point k = (0, 0, 0.5)", "valence_spin_splitting_meV": 0, "valence_spin_splitting_coefficient_α_eV_Å": 0, "conduction_spin_splitting_meV": 0, "conduction_spin_splitting_coefficient_α_eV_Å": 0}, "structure": {"cell": {"a": 9.078, "b": 4.457, "c": 10.056, "beta": 105.08}, "sites": [["Ba", "2e", 0.1985, 0.25, 0.256], ["Y", "2e", 0.6796, 0.25, 0.1608], ["Au", "2e", 0.0822, 0.25, 0.5861], ["Te", "2e", 0.0979, 0.25, 0.8697], ["Te", "2e", 0.5565, 0.25, 0.8421], ["Te", "2e", 0.7472, 0.25, 0.4711]], "relaxed_in": "r²SCAN+rVV10", "starting_structure": "a calculated one from the Open Quantum Materials Database"}, "ground_state": {"method": "r²SCAN+rVV10", "program": "dft", "energy_above_hull_meV_per_atom": 18, "magnetic_order": "none"}, "notes_on_the_results": {"notes": ["In so narrow a gap the coupling may have inverted the bands, which this calculation doesn't check.", "Without the coupling, neither edge is a threefold level that lies clear of the other bands, so no split-off energy is given.", "The remaining notes are on the crystal's structure and ground state.", "The crystal's relaxation moved far from the starting structure.", "The crystal lies 18 meV per atom above another structure of this formula, one from Alexandria in space group Cmcm."]}, "run_times": {"this_property": ["r²SCAN single point, 2 runs (12 atoms): 12 s (30 k-points) and 29 s (100 k-points) on 4 vCPUs (Intel Xeon).", "r²SCAN single point with band energies, 2 runs (12 atoms, 60 k-points): 16 s (bands at 37 k-points) and 28 s (bands at 124 k-points) on 16 vCPUs (Intel Xeon).", "r²SCAN single point with band energies (12 atoms, 60 k-points, bands at 10 k-points): 25 s on 4 vCPUs (Intel Xeon).", "r²SCAN+SOC single point with band energies (12 atoms, 36 k-points, with a search for the band edges over many further k-points): 29 s on 16 vCPUs (Intel Xeon).", "Together these used 24 vCPU-minutes."]}}